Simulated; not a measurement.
{"formula": "Sc2Mn2Ga2C", "space_group": "C2/m", "property": "relaxed structure and formation energy", "method": {"name": "r²SCAN", "program": "dft", "known_error": "On magnetic metals in our tests, it missed measured formation enthalpies by 0.08 eV per atom and volumes by 2% on average. Its competing phases and elements may have used any of our builds. Put on one zero, their energies agreed within 0.13 meV per atom in nine of ten, but about one magnetic run in fifty ended in another state."}, "notes": ["A learned potential took the relaxation's first steps, and DFT finished it. No distortion of lower symmetry was looked for, except any that an order of spins or orbitals brings, so the crystal may be unstable against one.", "The hull is built from a list of measured and predicted phases of these elements, in the same method. Most of those were relaxed by a learned potential and then loosely by DFT, which in a few left the potential's cell as it was.", "In our tests the cohesive energies of 22 transition metals missed by 0.4 eV per atom on average, and a compound carries its elements' errors in proportion.", "The states at the Fermi level are averaged over about 0.1 eV.", "Our list of phases has no other structure of this formula, so none was compared.", "r²SCAN can give a metal moments that are too large, or that the real one lacks, and can choose the wrong order."], "values": {"formation_energy_eV_per_atom": -0.527, "energy_above_hull_meV_per_atom": 0, "cohesive_energy_eV_per_atom": 4.5, "band_gap_eV": 0.0, "states_at_fermi_level_per_eV_per_atom": 0.24, "unenhanced_sommerfeld_coefficient_mJ_per_K2_per_mol_of_atoms": 0.56, "density_g_per_cm3": 5.35, "volume_Å3_per_atom": 15.57, "magnetic_order": "antiferromagnetic", "kind_of_order_is_decided_in_this_method": true, "net_moment_μB_per_formula_unit": 0.0, "dimensions_of_bonding": 3, "is_polar": false, "nearest_neighbours_Å": {"Mn–C": 1.91, "Sc–C": 2.32, "Ga–Ga": 2.46}, "neighbours": {"Sc": "2 C at 2.32 Å (92° apart), 5 Ga (2 at 2.93, 1 at 2.98 and 2 at 3.10 Å), 4 Mn (2 at 2.98 and 2 at 3.03 Å) and 3 Sc (1 at 3.21 and 2 at 3.34 Å)", "Mn": "1 C at 1.91 Å, 3 Ga (2 at 2.51 and 1 at 2.70 Å), 2 Mn at 2.52 Å and 4 Sc (2 at 2.98 and 2 at 3.03 Å)", "Ga": "1 Ga at 2.46 Å, 3 Mn (2 at 2.51 and 1 at 2.70 Å) and 5 Sc (2 at 2.93, 1 at 2.98 and 2 at 3.10 Å)", "C": "2 Mn at 1.91 Å (180° apart) and 4 Sc at 2.32 Å [CMn₂Sc₄ octahedron]"}, "lowest_mixture_of_other_formulas": [{"formula": "Sc2Mn4Ga3C3", "space_group": "C2/c", "share_of_atoms": 0.332, "formation_energy_eV_per_atom": -0.405, "structure_is_from": "OQMD"}, {"formula": "Sc3GaC", "space_group": "Pm-3m", "share_of_atoms": 0.299, "formation_energy_eV_per_atom": -0.786, "structure_is_from": "the Materials Project"}, {"formula": "Mn3Ga", "space_group": "I4/mmm", "share_of_atoms": 0.234, "formation_energy_eV_per_atom": -0.172, "structure_is_from": "the Materials Project"}, {"formula": "Sc3Ga5", "space_group": "Pnma", "share_of_atoms": 0.135, "formation_energy_eV_per_atom": -0.655, "structure_is_from": "the Materials Project"}], "energy_above_that_mixture_meV_per_atom": -28}, "structure": {"cell": {"a": 10.964, "b": 3.338, "c": 7.214, "beta": 124.35}, "sites": [["Sc", "4i", 0.4347, 0, 0.7369], ["Mn", "4i", 0.1941, 0, 0.0628], ["Ga", "4i", 0.1337, 0, 0.6452], ["C", "2a", 0, 0, 0]], "relaxed_in": "r²SCAN", "before_relaxation": {"source": "a calculated one from the Alexandria database", "space_group": "C2/m", "cell": {"a": 10.449, "b": 3.348, "c": 7.023, "beta": 122.68}, "sites": [["Sc", "4i", 0.4369, 0, 0.7338], ["Mn", "4i", 0.195, 0, 0.0559], ["Ga", "4i", 0.1392, 0, 0.656], ["C", "2a", 0, 0, 0]]}}, "notes_on_the_results": {"notes": ["The formation energy is relative to hcp Sc (ferromagnetic in r²SCAN, unlike the real metal; the moments lower that metal by about 40 meV per Sc atom), antiferromagnetic δ-Mn (lower in r²SCAN than its usual form), α-Ga and graphite.", "Its electrons could fill whole bands, but these overlap the next by at least 1.51 eV."]}, "run_times": {"relaxation_and_ground_state": ["The learned potential PET-OMat, first guess at the structure, which DFT may not use (7 atoms): 11 s on 4 vCPUs (AMD EPYC).", "r²SCAN single point, 15 runs (7 atoms): from 11 s (300 k-points, light settings) to 25 s (288 k-points, spin-polarised, light settings) on 4 vCPUs (AMD EPYC), summing to 4.7 min.", "r²SCAN single point, 23 runs (spin-polarised): from 5 s (7 atoms, 400 k-points, light settings) to 24 s (14 atoms, 180 k-points, light settings) on 16 vCPUs (AMD EPYC), summing to 5.6 min.", "r²SCAN relaxation, 6 runs (spin-polarised): from 16 s (7 atoms, 400 k-points, 5 steps) to 36 s (7 atoms, 432 k-points, 10 steps) on 16 vCPUs (AMD EPYC), summing to 2.7 min.", "r²SCAN single point with band energies (7 atoms, 800 k-points, bands at 546 k-points, spin-polarised): 33 s on 16 vCPUs (AMD EPYC).", "Together these used 2.7 vCPU-hours."]}}